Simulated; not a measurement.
{"formula": "BaTe4O9", "space_group": "C2/c", "property": "point defect", "of": {"defect": "Cl on O's site", "site": ["O", "8f", 0.1128, 0.2611, 0.4349]}, "method": {"name": "r²SCAN supercell at one k-point, searched from several starting structures in PBEsol, relaxed in VASP, given its energies by single points in our DFT code, corrected for its size, and set against HSE06's band edges", "program": "VASP 6.6.1 for the supercells' structures, with our DFT code for their energies, our DFT code for the band edges and the permittivity, and pydefect 0.10.1 for the correction", "known_error": "Twenty donors' levels were 0.15 eV from measured ones on average, but the seven deeper than 0.1 eV were 0.4 off and the worst 1.4; formation energies were 0.5 eV off for Schottky and Frenkel pairs, nearly all in halides, and a like calculation of neutral oxygen vacancies was 0.8 eV off. All those tests but the oxygen vacancies' had VASP's energies for the supercells, and not our DFT code's. The cells weren't relaxed again in our DFT code, which would usually change the energies only slightly. A capture's relaxation and emission peak are more sensitive to that."}, "notes": ["The remaining notes are on the crystal's structure and ground state.", "The gap in r²SCAN is typically 20 to 30% too narrow, by our tests."], "caution": "Some of these results are doubtful; see the notes after them.", "structure": {"cell": {"a": 19.693, "b": 4.55, "c": 23.294, "beta": 113.13}, "sites": [["Ba", "8f", 0.2089, 0.2174, 0.1596], ["Te", "8f", 0.0398, 0.323, 0.6528], ["Te", "8f", 0.0831, 0.348, 0.5086], ["Te", "8f", 0.1129, 0.1727, 0.2813], ["Te", "8f", 0.197, 0.0159, 0.4498], ["O", "8f", 0.0064, 0.4975, 0.0566], ["O", "8f", 0.0602, 0.2833, 0.1822], ["O", "8f", 0.0906, 0.2145, 0.746], ["O", "8f", 0.1128, 0.2611, 0.4349], ["O", "8f", 0.1261, 0.2633, 0.6412], ["O", "8f", 0.1361, 0.311, 0.0321], ["O", "8f", 0.1672, 0.0651, 0.8607], ["O", "8f", 0.203, 0.2355, 0.2763], ["O", "8f", 0.2383, 0.1782, 0.551]], "relaxed_in": "r²SCAN", "starting_structure": "a measured one from the Crystallography Open Database"}, "values": {"host_band_gap_eV": 4.3, "stable_charges": [1, -1], "transition_levels": [{"charges": "+1/-1", "above_valence_band_eV": 2.45, "below_conduction_band_eV": 1.85}], "formation_energy_with_fermi_level_at_valence_band_top_eV": {"+1": -0.72, "0": 1.92, "-1": 4.17}, "formation_energy_with_fermi_level_in_mid_gap_eV": 1.43, "growth_for_these_energies": {"favours_the_defect": "most", "chemical_potentials_from_elements_at_0_K_eV": {"Cl": -1.38, "O": -1.59}, "in_equilibrium_with": ["elemental Te", "solid TeO₂ from the Materials Project", "solid BaCl₂ from the Materials Project"]}, "capture_of_a_carrier": {"charge_before": -1, "captures": "hole", "zero_phonon_line_eV": 2.25, "relaxation_energy_eV": 1.0, "mean_phonon_energy_meV": 44, "huang_rhys_factor": null, "classical_barrier_to_nonradiative_capture_eV": 0.39, "emission_peak_if_radiative_eV": 1.25, "emission_width_at_300_K_eV": 0.59}}, "ground_state": {"method": "r²SCAN", "program": "our DFT code", "energy_above_hull_meV_per_atom": 0, "magnetic_order": "none"}, "notes_on_the_results": {"notes": ["Charges from +1 to −1 were calculated, in a supercell of 112 atoms whose images lie 9.1 Å apart. There, at one mean-value k-point, away from Γ, VASP relaxed 14 defect structures with PBEsol, and then, with r²SCAN, the best at each charge that the defect held. A relaxation stops, often at its first step in the second functional, once it is predicted to gain under 4 meV more in the first or 8 meV in the second, and that gain is counted. One that runs out of steps may have up to 50 meV left. The size correction (after Kumagai and Oba) uses a static permittivity of 10 to 32 by axis. Of three sites it is on the one that is lowest at a charge of +1, by 0.16 and 0.47 eV in PBEsol. Its other charges were started only there, and on another site its levels may differ. Of the nine sites that O has, only three were calculated.", "Aligned by the mean electrostatic potential, HSE06's valence-band top lies 0.51 eV below r²SCAN's, and its conduction-band bottom 0.27 eV above r²SCAN's, whose gap is 3.52 eV with the supercell's settings. These values leave out spin–orbit coupling, which narrows the ground state's gap by 0.07 eV. Unless it is said below, a deep level stays put while those edges move, so its depth changes by that edge's shift.", "The formation energies and levels are from single points in our DFT code with r²SCAN, at the same k-point, on the structures that VASP relaxed: the perfect cell's and the defect's at charges of +1, 0 and −1. The elements' energies are our DFT code's too, as the chemical potentials are. The structures, the spins, the orbitals that decide which states count and the relaxation that follows a capture are VASP's. So are r²SCAN's own gap and band edges above, and the energy by which the perfect crystal traps a carrier, which therefore compares only roughly with the energies here.", "The level (+1/−1) takes more than one electron at once (negative U), and there the charge 0 lies 0.20 eV higher.", "At a charge of +1, it has 2 Te at 2.54 to 2.79 Å and 3 O at 2.89 to 3.09 Å, where O had 2 Te at 1.91 to 2.06 Å and 3 O at 2.66 to 2.83 Å, and lies 0.4 Å off the site. At a charge of −1, it has 6 Te at 2.88 to 3.72 Å, 7 O at 2.92 to 3.50 Å and 1 Ba at 3.90 Å, where O had 2 Te at 1.91 to 2.06 Å and 5 O at 2.66 to 3.43 Å, and lies 1.9 Å off the site, and one O atom has moved 0.8 Å away from the defect's site.", "At a charge of −1 the defect can capture a hole from the valence-band top, which frees 2.25 eV. The atoms then move, by 9.4 amu^½ Å in mass-weighted distance, and give 1.00 eV to phonons, so the emission peaks at 1.25 eV. Of that relaxation, 0.17 eV is the correction for the cell's size, mostly for the ions' polarisation beyond it. The motion and its forces are only those within the cell. By the forces that set off that motion, the phonons' mean energy is 44 meV, and so the Huang–Rhys factor is 23. That makes the band 0.49 eV wide at half its height in the cold, and 0.59 eV at 300 K. The two states' parabolas cross 0.39 eV up, which is the classical barrier to capture without light. Any error in HSE06's gap passes into these energies. This capture is at the level (0/−1), 2.25 eV above the valence-band top and 2.05 eV below the conduction-band bottom. That isn't among the levels above, since the state at a charge of 0 misses being stable by 0.20 eV where it comes nearest. In that state, with one unpaired electron and 56% of the atoms' spin on one Te, it has 5 Te at 2.82 to 3.23 Å and 6 O at 2.89 to 3.29 Å, where O had 2 Te at 1.91 to 2.06 Å and 5 O at 2.66 to 3.43 Å, and lies 1.2 Å off the site. Stiff modes rule the phonons' mean energy, and far softer ones the atoms' motion, so that Huang–Rhys factor can't be trusted. The hole is taken from its band's edge, though by this method it first traps itself in this crystal, by 0.46 eV, which would lower the zero-phonon line by as much. In our tests in GaN, this method's emission peaks were 0.15 to 0.9 eV too low.", "Cl₂ and O₂ are taken as no richer than at 1000 K and 1 bar, and all else is at 0 K. With the Fermi level less than 0.72 eV above the valence-band top, or less than 0.13 eV below the conduction-band bottom, its energy is below zero, so it would form until it had pushed the Fermi level back. The supercell's shape and volume were held, and the strain around this Cl reaches its images, so the formation energies may be too high or too low.", "Only the nearest neighbours are listed, so longer bonds may be left out. HSE06 often makes so wide a gap too narrow, by a few tenths of an eV or, in the widest, by over 2 eV, so levels may lie further from one edge or both than is given, and one just inside the true gap may be missed. The edges' error also passes into the formation energies of charged states, and of those with a shallow or localised carrier."]}, "run_times": {"this_property": ["Our DFT code, HSE06 single point with band energies (56 atoms, 12 k-points, bands at 3 k-points): 13 min on 32 vCPUs (AMD EPYC).", "Our DFT code, r²SCAN single point with band energies (56 atoms, 40 k-points, bands at 4 k-points): 27 s on 16 vCPUs (AMD EPYC).", "Our DFT code, r²SCAN DFPT Γ-point phonons, permittivity and Born charges with their ground state (56 atoms, 12 k-points, further k-points of its own for the field's response): 5.2 min on 16 vCPUs (AMD EPYC).", "pydefect, finite-size charge corrections, 14 runs: 2 to 3 s each on 4 vCPUs, summing to 32 s.", "Our DFT code, r²SCAN single point, 4 runs (112 atoms, 1 k-point): from 1.9 min to 4.4 min (spin-polarised) on 4 vCPUs (Intel Xeon), summing to 11 min.", "Its runs, timed or not, include those on the perfect crystal, and any on an element, but not those behind its hull of competing phases."]}}